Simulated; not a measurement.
{"title": "Later ligand exchange, on hydroxylated hexagonal La₂O₃(0001), with 10.0 OH per nm²: first Zr(NMe₂)₄ binds at O–H and loses NMe₂ as HNMe₂; and in this step the grafted group loses NMe₂ as HNMe₂ to another O–H", "sort": "later ligand exchange", "process": "Steps of this sort occur in a precursor's half-cycle of atomic layer deposition. These molecules and this surface are one of many combinations that were calculated for comparison, and need not be a working process.", "equation": "O–H* + O–Zr(NMe₂)₃* → (O)₂Zr(NMe₂)₂* + HNMe₂", "notation": "A star marks what is bound to the surface. The atoms before a grafted atom count the surface's hydrogens that its ligands have taken, and it may be bonded to more. NMe₂ is dimethylamido.", "surface": "hydroxylated hexagonal La₂O₃(0001), with 10.0 OH per nm², carrying the product of O–H* + Zr(NMe₂)₄ → O–Zr(NMe₂)₃* + HNMe₂. Its Zr atom is bonded to one O and two OH of the face's own", "molecules": ["Zr(NMe₂)₄, tetrakis(dimethylamido)zirconium (TDMAZ)", "HNMe₂, dimethylamine"], "series": [{"series": "on several surfaces: first Zr(NMe₂)₄ binds at X–H and loses NMe₂ as HNMe₂; and in this step the grafted group loses NMe₂ as HNMe₂ to another X–H", "what_changes": "the surface", "here": "hydroxylated hexagonal La₂O₃(0001), with 10.0 OH per nm²"}, {"series": "on hydroxylated hexagonal La₂O₃(0001), with 10.0 OH per nm²: first M(NMe₂)₄ binds at O–H and loses NMe₂ as HNMe₂; and in this step the grafted group loses NMe₂ as HNMe₂ to another O–H", "what_changes": "the central atom M", "here": "Zr"}, {"series": "on hydroxylated hexagonal La₂O₃(0001), with 10.0 OH per nm²: first ZrL₄ binds at O–H and loses L as HL; and in this step the grafted group loses L as HL to another O–H", "what_changes": "the ligand L", "here": "NMe₂"}, {"series": "on hydroxylated hexagonal La₂O₃(0001), with 10.0 OH per nm²: first a precursor of Zr binds at O–H and loses NMe₂ as HNMe₂; and in this step the grafted group loses NMe₂ as HNMe₂ to another O–H", "what_changes": "the rest of the precursor", "here": "Zr(NMe₂)₄"}, {"series": "on hydroxylated hexagonal La₂O₃(0001), with 10.0 OH per nm²: Zr(NMe₂)₄ loses one NMe₂ after another, the first as it arrives from the gas", "what_changes": "the number of ligands already lost", "here": 1}], "method": {"slab": "The slab was cut from the bulk crystal, with 2 layers of five planes, of which the lowest is held. Water was split on it, at places that were sought with the learned potential PET-MAD and ranked in r²SCAN+rVV10. Its top layer is an oxyhydroxide, with one OH in twelve buried. Its back is bare and relaxed. The cell has r²SCAN+rVV10's own lattice constants. The ending has many forms. This is the lowest that a search found in this cell, and an adsorbate may bring about a lower one. For this record DFT relaxed all but the 45 held atoms of the slab's 135 (La₃₆ZrC₆H₂₉N₃O₆₀), in a periodic cell of 11.79 by 11.79 Å at 120° (1.20 nm²) that is 30 Å high.", "dft": "Plane-wave PAW DFT in our DFT code, with a cutoff of 540 eV (around which the plane waves fade out), the Γ point alone, Gaussian smearing of 0.01 eV and a dipole correction. Each gas is one molecule in a box, at the same cutoff. Structures were converged on r²SCAN+rVV10's own forces, to 0.03 eV/Å unless a doubt says otherwise, by our optimiser, in which a learned potential only chooses the next point. Each energy is then a single point with a search for lower electronic states, magnetic ones included. The values in HSE06-D3(BJ), rev-vdW-DF2, RPBE and ωB97M-V are such single points on r²SCAN+rVV10's structures, and not those methods' own minima or saddles. RPBE has no dispersion term, so can put a state that dispersion binds, as it does a large adsorbed molecule, far too high.", "search": "Paths were searched with the potential PET-MAD (PET-MAD-S 1.6, learned from r²SCAN without spin), with D3(BJ) added. From 33 choices of reacting atoms it relaxed 224 poses with the bonds half made, tried to climb from 32 of them to saddles, and drove the bonds from 20 other starts, and found 49 paths, repeats included. The choices were of these sorts: at an OH bonded to two La and one Zr, with that group's own hydrogen; at an OH bonded to three La and one Zr, with that group's own hydrogen; at an OH bonded to three La, with that group's own hydrogen; at an OH bonded to two La and one Zr, with the proton of a neighbour, an OH bonded to three La; at an OH bonded to three La, with the proton of a neighbour, an OH bonded to three La; at an OH bonded to three La and one Zr, with the proton of a neighbour, an OH bonded to two La and one Zr; at an OH bonded to two La and one Zr, with the proton of a neighbour, an OH bonded to three La and one Zr. A second learned potential made 192 further searches for saddles. The path that is given began as the second potential's proposal. 10 of the lowest paths were then tried in DFT. The record gives one that runs downhill from the gas if there is one, and otherwise the lowest, preferring those without side reactions. Each saddle has a negative curvature in DFT, and was followed down on both sides. A lower path, or another reaction altogether, may exist.", "zero_point_terms": "They are harmonic, from the vibrations of 20 atoms at and around the reacting bonds, with all the others held. Each is for r²SCAN+rVV10's own states, and needn't suit a method whose value is between others.", "warnings": "The optimiser's points go through the program's interface for dynamics, which can warn of a trajectory's energy whenever the search jumps to an unrelated structure. A real change of electronic state at a given structure shows against its single point, and is then listed as a doubt."}, "known_errors": ["This sort of step missed our check against measurements. Against 4 measured apparent activation energies, of silanes with silica's OH and of water with Al–CH₃, with zero-point terms added, r²SCAN+rVV10 was off by 0.27 eV on average (31% of their mean size), and too low in 2. On the same structures the error was 0.26 eV (30%) in HSE06-D3(BJ), 0.28 eV (33%) in rev-vdW-DF2, 0.48 eV (56%) in RPBE. Of 5 differences over 0.3 eV between those cases, r²SCAN+rVV10 had the right sign in 3, and was off by 0.45 eV (55%) on average. One reference was measured in supercritical CO₂, and one is our slope through two measured rates. No barrier of a metal precursor, or on a nitride, was checked. As a rough test of energies, one molecule's ligand exchanges in r²SCAN+rVV10 released this share of a whole cycle's measured heat, which includes the film's condensation: 72% for Al₂O₃.", "In 97 random steps of this kind, searched with one potential, a second search with twice the tries found a path more than 0.1 eV lower, or one with no barrier, in 16, where barriers averaged 0.9 eV. Three slower ones hadn't ended, and neither search can find a mechanism that wasn't among its routes.", "On our structures, mostly of non-metals, VASP's single points repeated 133 of r²SCAN+rVV10's barriers to 0.008 eV on average (1% of their mean size), and 159 reaction energies to 0.012 eV (1%). A finer k-mesh moved such values by under 0.01 eV on average (under 1%), and by 0.17 eV at most.", "Energies are electronic ones, extrapolated to no smearing, with no zero-point, thermal or entropy terms and no spin–orbit coupling. They hold for this slab and coverage, and the slab's size wasn't varied for this case."], "reacting_bonds": {"site_and_mechanism": "at an OH bonded to three La and one Zr, with that group's own hydrogen", "bonds_to_form": ["H96–N128"], "bonds_to_break": ["O88–H96"], "bonds_free_to_break_or_stay": ["Zr108–N128"]}, "outcome": "One saddle was found on the path. The path's largest rise is from the path's end to the products apart.", "values": [{"quantity": "barrier", "definition": "The energy of the saddle less that of the surface before the step. The path itself starts 0.14 eV above the latter, and no barrier between those two was calculated.", "eV": {"r²SCAN+rVV10": 0.27, "HSE06-D3(BJ)": 0.24, "rev-vdW-DF2": 0.21, "RPBE": 0.18, "ωB97M-V": 0.36}, "agreement": "The slab's 4 methods with dispersion span 0.15 eV, or 56% of r²SCAN+rVV10's value.", "zero_point_term_to_add_eV": {"r²SCAN+rVV10": -0.1}}, {"quantity": "reverse barrier", "definition": "The energy of the saddle less that of the path's end.", "eV": {"r²SCAN+rVV10": 0.75, "HSE06-D3(BJ)": 0.69, "rev-vdW-DF2": 0.74, "RPBE": 0.83, "ωB97M-V": 0.84}, "agreement": "The slab's 4 methods with dispersion span 0.15 eV, or 20% of r²SCAN+rVV10's value.", "zero_point_term_to_add_eV": {"r²SCAN+rVV10": -0.19}}, {"quantity": "largest rise", "definition": "Each method's own largest rise from one state to a later one, between the reactants and the products, among the states that it calculated. In r²SCAN+rVV10 it's from the path's end to the products apart.", "eV": {"r²SCAN+rVV10": 0.72, "HSE06-D3(BJ)": 0.66, "rev-vdW-DF2": 0.59, "RPBE": 0.18, "ωB97M-V": 0.78}, "agreement": "The slab's 4 methods with dispersion span 0.19 eV, or 26% of r²SCAN+rVV10's value.", "zero_point_term_to_add_eV": {"r²SCAN+rVV10": -0.06}}, {"quantity": "reaction energy", "definition": "The energy of the products apart less that of the surface before the step. It's negative where the step releases energy. The surface after was relaxed from this path's end, and may not be in its lowest form.", "eV": {"r²SCAN+rVV10": 0.25, "HSE06-D3(BJ)": 0.21, "rev-vdW-DF2": 0.06, "RPBE": -0.95, "ωB97M-V": 0.31}, "agreement": "The slab's 4 methods with dispersion agree on the sign, and span 0.25 eV, or 100% of r²SCAN+rVV10's value. RPBE, without dispersion, has the opposite sign to r²SCAN+rVV10.", "zero_point_term_to_add_eV": {"r²SCAN+rVV10": 0.03}}, {"quantity": "reaction energy before anything leaves", "definition": "The energy of the path's end less that of the surface before the step.", "eV": {"r²SCAN+rVV10": -0.47, "HSE06-D3(BJ)": -0.45, "rev-vdW-DF2": -0.53, "RPBE": -0.64, "ωB97M-V": -0.48}, "agreement": "The slab's 4 methods with dispersion agree on the sign, and span 0.08 eV, or 17% of r²SCAN+rVV10's value. RPBE, without dispersion, has the same sign as r²SCAN+rVV10.", "zero_point_term_to_add_eV": {"r²SCAN+rVV10": 0.09}}, {"quantity": "desorption energy of what leaves", "definition": "The energy of the products apart less that of the path's end. It includes the surface's relaxation afterwards, and no barrier to it was searched for.", "eV": {"r²SCAN+rVV10": 0.72, "HSE06-D3(BJ)": 0.66, "rev-vdW-DF2": 0.59, "RPBE": -0.3, "ωB97M-V": 0.78}, "agreement": "The slab's 4 methods with dispersion agree on the sign, and span 0.19 eV, or 26% of r²SCAN+rVV10's value. RPBE, without dispersion, has the opposite sign to r²SCAN+rVV10.", "zero_point_term_to_add_eV": {"r²SCAN+rVV10": -0.06}}], "rate_constants": {"about": "log₁₀ of rates in s⁻¹ over one saddle at one site, by harmonic transition-state theory. Each takes its method's energies, and r²SCAN+rVV10's quantum vibrations of the atoms that the zero-point terms cover, with those under 50 cm⁻¹ raised to that. The spread is that of the methods with dispersion. It isn't the whole error, since tunnelling, other paths, anharmonic motion and the other atoms' entropy are left out. None is given where a barrier is too low for the theory, or from a molecule that the method binds by under 3kT. They haven't been checked against measurements, and aren't rates of growth or etching.", "tables": [{"of": "From the surface before the step over the saddle. Another stretch of the step rises by more than this barrier, so the whole step can be slower.", "rates": [{"celsius": 100, "log10_per_second": {"r²SCAN+rVV10": 10.2, "HSE06-D3(BJ)": 10.7, "rev-vdW-DF2": 11.1, "RPBE": 11.4, "ωB97M-V": 9.0}, "spread_in_decades": 2.1}, {"celsius": 200, "log10_per_second": {"r²SCAN+rVV10": 10.7, "HSE06-D3(BJ)": 11.1, "rev-vdW-DF2": 11.5, "RPBE": 11.7, "ωB97M-V": 9.8}, "spread_in_decades": 1.7}, {"celsius": 300, "log10_per_second": {"r²SCAN+rVV10": 11.1, "HSE06-D3(BJ)": 11.4, "rev-vdW-DF2": 11.7, "RPBE": 11.9, "ωB97M-V": 10.3}, "spread_in_decades": 1.4}, {"celsius": 400, "log10_per_second": {"r²SCAN+rVV10": 11.3, "HSE06-D3(BJ)": 11.6, "rev-vdW-DF2": 11.8, "RPBE": 12.0, "ωB97M-V": 10.6}, "spread_in_decades": 1.2}]}, {"of": "Backwards from the path's end over the saddle. The molecule can desorb instead, so this doesn't rank gases by how readily they react.", "rates": [{"celsius": 100, "log10_per_second": {"r²SCAN+rVV10": 4.9, "HSE06-D3(BJ)": 5.7, "rev-vdW-DF2": 5.0, "RPBE": null, "ωB97M-V": 3.6}, "spread_in_decades": 2.1}, {"celsius": 200, "log10_per_second": {"r²SCAN+rVV10": 6.6, "HSE06-D3(BJ)": 7.2, "rev-vdW-DF2": 6.7, "RPBE": null, "ωB97M-V": 5.6}, "spread_in_decades": 1.6}, {"celsius": 300, "log10_per_second": {"r²SCAN+rVV10": 7.6, "HSE06-D3(BJ)": 8.1, "rev-vdW-DF2": 7.7, "RPBE": null, "ωB97M-V": 6.8}, "spread_in_decades": 1.3}, {"celsius": 400, "log10_per_second": {"r²SCAN+rVV10": 8.4, "HSE06-D3(BJ)": 8.8, "rev-vdW-DF2": 8.5, "RPBE": null, "ωB97M-V": 7.7}, "spread_in_decades": 1.1}]}]}, "notes": ["A separate search over sites and conformers found no product of this equation alone that lies more than 0.05 eV below this path's."], "states": {"about": "All of these are r²SCAN+rVV10's, unless a key names another method. An atom's number is its place in the cell, and a bonded neighbour is any atom within about 1.3 times the sum of the covalent radii, which at a saddle can be a mere contact. Energies count from the surface before the step, with any arriving gas far away. An imaginary wavenumber is from DFT's curvature along a direction that the optimiser's model gave, so its size is a lower limit. Stiff vibrations are the harmonic ones above 1300 cm⁻¹, of the atoms around the reacting bonds alone. A slab's gap and edges are those of the whole thin slab at its k-points, surface states and underside included, so they aren't the material's own. Where a molecule has no bound empty level, its LUMO is a state of its box. The dipole is the whole cell's, and is positive where its positive end is on top.", "in_order": [{"state": "the surface before the step", "is": "a minimum", "energy_eV": 0.0, "lengths_Å": {"H96–N128": 2.31, "O88–H96": 0.97, "Zr108–N128": 2.16}, "bonded_neighbours_Å": {"O88": "H96 0.97, Zr108 2.46, La80 2.71, La76 2.72, La74 3.00", "H96": "O88 0.97", "Zr108": "O93 2.00, O100 2.25, O88 2.46, N119 2.11, N128 2.16, N110 2.20", "N128": "C127 1.43, C129 1.45, Zr108 2.16"}, "bader_charges_e": {"O88": -1.32, "H96": 0.54, "Zr108": 2.54, "N128": -1.24}, "gap_eV": {"r²SCAN+rVV10": 2.98, "HSE06-D3(BJ)": 3.69}, "band_edges_from_the_vacuum_eV": {"r²SCAN+rVV10": {"highest_filled": -4.43, "lowest_empty": -1.45}, "HSE06-D3(BJ)": {"highest_filled": -5.02, "lowest_empty": -1.33}}, "dipole_e_Å": 0.17}, {"state": "the path's start", "is": "a minimum", "energy_eV": 0.14, "lengths_Å": {"H96–N128": 2.23, "O88–H96": 0.97, "Zr108–N128": 2.21}}, {"state": "the saddle", "is": "a saddle", "energy_eV": 0.27, "lengths_Å": {"H96–N128": 1.4, "O88–H96": 1.14, "Zr108–N128": 2.43}, "angles_deg": {"O88–H96–N128": 152, "Zr108–N128–H96": 66}, "imaginary_wavenumber_per_cm": 622, "bonded_neighbours_Å": {"O88": "H96 1.14, Zr108 2.21, La76 2.54, La80 2.69", "H96": "O88 1.14, Zr108 2.24", "Zr108": "O93 1.97, O88 2.21, O100 2.27, N119 2.10, N110 2.16, N128 2.43, H96 2.24", "N128": "C127 1.44, C129 1.45, Zr108 2.43"}, "bader_charges_e": {"O88": -1.36, "H96": 0.55, "Zr108": 2.55, "N128": -1.22}, "gap_eV": {"r²SCAN+rVV10": 2.82, "HSE06-D3(BJ)": 3.56}, "dipole_e_Å": 0.1}, {"state": "the path's end", "is": "a minimum", "energy_eV": -0.47, "lengths_Å": {"H96–N128": 1.02, "O88–H96": 2.49, "Zr108–N128": 2.56}, "bonded_neighbours_Å": {"O88": "Zr108 2.03, La76 2.45, La74 2.78, La80 2.89", "H96": "N128 1.02", "Zr108": "O93 1.98, O88 2.03, O100 2.26, N110 2.16, N119 2.17, N128 2.56", "N128": "H96 1.02, C127 1.46, C129 1.46, Zr108 2.56"}, "bader_charges_e": {"O88": -1.35, "H96": 0.38, "Zr108": 2.54, "N128": -1.09}, "gap_eV": {"r²SCAN+rVV10": 2.57, "HSE06-D3(BJ)": 3.27}, "dipole_e_Å": 0.3}, {"state": "the surface after the step", "is": "a minimum", "stiff_vibrations_per_cm": [3840], "bonded_neighbours_Å": {"O88": "Zr108 1.95, La76 2.48, La80 2.64", "Zr108": "O88 1.95, O93 1.98, O100 2.26, N119 2.12, N110 2.19"}, "bader_charges_e": {"O88": -1.33, "Zr108": 2.5}, "gap_eV": {"r²SCAN+rVV10": 2.83, "HSE06-D3(BJ)": 3.5}, "band_edges_from_the_vacuum_eV": {"r²SCAN+rVV10": {"highest_filled": -4.23, "lowest_empty": -1.41}, "HSE06-D3(BJ)": {"highest_filled": -4.83, "lowest_empty": -1.33}}, "dipole_e_Å": 0.24}, {"state": "the leaving gas", "is": "a molecule of C₂H₇N", "lengths_Å": {"H96–N128": 1.01}, "bonded_neighbours_Å": {"H96": "N128 1.01", "N128": "H96 1.01, C127 1.45, C129 1.45"}, "bader_charges_e": {"H96": 0.34, "N128": -1.03}, "homo_lumo_gap_eV": {"r²SCAN+rVV10": 5.15, "HSE06-D3(BJ)": 5.6}}]}, "structures": {"about": "Positions in Å of the reacting groups and the atoms that hold them, with the vacuum along +z. The slab is periodic in its plane, so two bonded atoms may be printed a cell apart. The minima and saddles are r²SCAN+rVV10's.", "the path's start": "La74 2.15 8.05 15.86; La76 0.00 4.60 16.06; La80 -2.10 8.01 15.83; O88 -0.12 6.97 17.41; O93 1.32 9.72 17.35; H96 -0.68 6.61 18.10; O100 -1.33 9.67 17.62; Zr108 0.34 8.78 18.84; N110 2.17 7.65 19.31; N119 0.39 10.32 20.25; C127 -2.32 8.44 20.46; N128 -1.19 7.68 19.99; C129 -1.44 6.28 20.23; H130 -2.13 9.52 20.37; H131 -3.25 8.21 19.90; H132 -2.56 8.24 21.52; H133 -0.59 5.66 19.91; H134 -1.61 6.06 21.29; H135 -2.34 5.91 19.70", "the saddle": "La74 2.18 8.06 15.73; La76 -0.03 4.71 16.27; La80 -2.12 7.98 15.84; O88 -0.28 6.92 17.50; O93 1.37 9.62 17.38; H96 -1.04 6.93 18.34; O100 -1.29 9.62 17.61; Zr108 0.38 8.61 18.76; N110 2.09 7.52 19.51; N119 0.17 10.02 20.30; C127 -2.64 7.98 20.09; N128 -1.45 7.29 19.63; C129 -1.24 6.11 20.45; H130 -2.84 8.87 19.50; H131 -3.54 7.34 20.07; H132 -2.55 8.31 21.14; H133 -0.42 5.51 20.05; H134 -1.00 6.35 21.50; H135 -2.14 5.47 20.47", "the path's end": "La74 2.13 8.00 15.77; La76 0.01 4.78 16.33; La80 -2.11 8.02 15.80; O88 0.09 6.99 17.37; O93 1.42 9.65 17.40; H96 -1.97 6.98 18.78; O100 -1.31 9.54 17.62; Zr108 0.41 8.52 18.67; N110 2.05 7.50 19.64; N119 0.11 9.93 20.30; C127 -2.63 8.07 20.36; N128 -1.60 7.29 19.68; C129 -1.26 6.08 20.44; H130 -2.88 8.95 19.77; H131 -3.55 7.48 20.54; H132 -2.25 8.40 21.33; H133 -0.58 5.47 19.85; H134 -0.75 6.36 21.36; H135 -2.15 5.49 20.70"}, "run_times": ["search for the lowest product with the learned potential PET-MAD and D3(BJ), 2 runs (135 to 145 atoms): 544 to 605 s each on 16 vCPUs (AMD EPYC, Intel Xeon).", "first guesses at the step's saddles with the learned potential PET-MAD and D3(BJ), 2 runs (135 to 145 atoms): 703 to 1,017 s each on 16 vCPUs (AMD EPYC).", "relaxations with a learned potential, and not DFT, 2 runs (125 to 135 atoms): 24 to 80 s each on one shared H100.", "checks of the proposed structures with the learned potential PET-MAD and D3(BJ), 3 runs (135 to 145 atoms): 102 to 297 s each on 8 vCPUs (AMD EPYC, Intel Xeon).", "r²SCAN+rVV10 relaxation in our DFT code, with the learned potential PET-MAD choosing the steps, 11 runs (108 to 135 atoms): 58 to 328 s each on 16 vCPUs (AMD EPYC, Intel Xeon).", "r²SCAN+rVV10 single point in our DFT code, with a search for lower electronic states, 15 runs (108 to 135 atoms): 65 to 415 s each on 16 vCPUs (AMD EPYC, Intel Xeon).", "r²SCAN+rVV10 relaxation of a molecule in our DFT code, with the learned potential PET-MAD choosing the steps (37 atoms): 56 s on 16 vCPUs (AMD EPYC).", "r²SCAN+rVV10 single point of a molecule in our DFT code, with a search for lower electronic states (37 atoms): 48 s on 16 vCPUs (AMD EPYC).", "search for the step's paths with the learned potential PET-MAD and D3(BJ) (135 atoms): 5,431 s on 16 vCPUs (AMD EPYC).", "searches for saddles and their ends with a learned potential, and not DFT, 3 runs (135 atoms): 17 to 107 s each on one shared H100.", "turning groups about their bonds, with no energies: 3 s on 4 vCPUs (AMD EPYC).", "r²SCAN+rVV10 search for saddles and their ends in our DFT code, with the learned potential PET-MAD choosing the steps (135 atoms): 2,228 s on 16 vCPUs (Intel Xeon).", "r²SCAN+rVV10 relaxation of a molecule in our DFT code, with the learned potential PET-MAD choosing the steps, 2 runs (10 atoms): 22 to 26 s each on 8 vCPUs (AMD EPYC).", "r²SCAN+rVV10 single point of a molecule in our DFT code, with a search for lower electronic states, 2 runs (10 atoms): 18 to 25 s each on 8 vCPUs (AMD EPYC).", "rev-vdW-DF2 single point of a molecule in our DFT code, with a search for lower electronic states (10 atoms): 21 s on 8 vCPUs (AMD EPYC).", "RPBE single point of a molecule in our DFT code, with a search for lower electronic states (10 atoms): 12 s on 8 vCPUs (AMD EPYC).", "HSE06-D3(BJ) single point of a molecule in our DFT code, with a search for lower electronic states (10 atoms): 29 s on 8 vCPUs (AMD EPYC).", "ωB97M-V single point of a molecule in our DFT code, with a search for lower electronic states (10 atoms): 61 s on 8 vCPUs (AMD EPYC).", "rev-vdW-DF2 single point in our DFT code, with a search for lower electronic states (135 atoms): 58 s on 16 vCPUs (AMD EPYC).", "RPBE single point in our DFT code, with a search for lower electronic states (135 atoms): 99 s on 16 vCPUs (Intel Xeon).", "HSE06-D3(BJ) single point in our DFT code, with a search for lower electronic states (135 atoms): 30 s on one H100.", "ωB97M-V single point in our DFT code, with a search for lower electronic states (135 atoms): 34 s on one H100.", "rev-vdW-DF2 single points on 3 structures in our DFT code, with a search for lower electronic states (135 atoms): 393 s on 16 vCPUs (Intel Xeon).", "RPBE single points on 3 structures in our DFT code, with a search for lower electronic states (135 atoms): 132 s on 16 vCPUs (AMD EPYC).", "HSE06-D3(BJ) single points on 3 structures in our DFT code, with a search for lower electronic states (135 atoms): 48 s on one H100.", "ωB97M-V single points on 3 structures in our DFT code, with a search for lower electronic states (135 atoms): 99 s on one H100.", "r²SCAN+rVV10 force constants by finite differences in our DFT code, 4 runs (125 to 135 atoms): 1,233 to 2,343 s each on 16 vCPUs (AMD EPYC, Intel Xeon).", "r²SCAN+rVV10 force constants by finite differences in our DFT code (10 atoms): 186 s on 8 vCPUs (AMD EPYC)."]}